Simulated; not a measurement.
{"formula": "Au3Ge", "space_group": "Pmmn", "property": "relaxed structure and formation energy", "method": {"name": "r²SCAN", "program": "dft", "known_error": "On alloys and other crystals with few anions or none in our tests, it missed measured formation enthalpies by 0.05 eV per atom and volumes by 1.5% on average. Its competing phases and elements may have used any of our builds. Put on one zero, their energies agreed within 0.13 meV per atom in nine of ten, but about one magnetic run in fifty ended in another state."}, "notes": ["A learned potential took the relaxation's first steps, and DFT finished it. No distortion of lower symmetry was looked for, except any that an order of spins or orbitals brings, so the crystal may be unstable against one.", "The values with spin–orbit coupling rest on a further run, with no atom moved. All the others leave it out.", "The hull is built from a list of measured and predicted phases of these elements, in the same method. Most of those were relaxed by a learned potential and then loosely by DFT, which in a few left the potential's cell as it was.", "In our tests the cohesive energies of 22 transition metals missed by 0.4 eV per atom on average, and a compound carries its elements' errors in proportion.", "The states at the Fermi level are averaged over about 0.1 eV.", "A label such as Au1 counts that element's sites, in the structure's order.", "The formation energy is relative to fcc Au and diamond Ge."], "caution": "Some of these results are doubtful; see the notes after them.", "structure": {"origin_choice": 2, "cell": {"a": 3.562, "b": 7.239, "c": 5.765}, "sites": [["Au", "2a", 0.25, 0.25, 0.0179], ["Au", "4e", 0.25, -0.0492, 0.6954], ["Ge", "2b", 0.25, 0.75, 0.3139]], "relaxed_in": "r²SCAN", "before_relaxation": {"source": "a calculated one from the Open Quantum Materials Database", "space_group": "Pmmn", "origin_choice": 2, "cell": {"a": 4.895, "b": 5.947, "c": 5.035}, "sites": [["Au", "2a", 0.25, 0.25, 0.1662], ["Au", "4e", 0.25, 0.0003, 0.6674], ["Ge", "2b", 0.25, 0.75, 0.1707]]}}, "values": {"formation_energy_eV_per_atom": 0.066, "energy_above_hull_meV_per_atom": 66, "cohesive_energy_eV_per_atom": 3.47, "band_gap_eV": 0.0, "states_at_fermi_level_per_eV_per_atom": 0.27, "unenhanced_sommerfeld_coefficient_mJ_per_K2_per_mol_of_atoms": 0.64, "density_g_per_cm3": 14.82, "volume_Å3_per_atom": 18.58, "magnetic_order": "none", "formation_energy_with_spin_orbit_eV_per_atom": 0.062, "band_gap_with_spin_orbit_eV": 0.0, "states_at_fermi_level_with_spin_orbit_per_eV_per_atom": 0.28, "dimensions_of_bonding": 3, "is_polar": false, "nearest_neighbours_Å": {"Au–Ge": 2.61}, "neighbours": {"Au1": "2 Ge at 2.61 Å and 6 Au (4 at 2.83 and 2 at 2.85 Å)", "Au2": "3 Ge (1 at 2.64 and 2 at 2.80 Å) and 6 Au at 2.83 to 2.96 Å", "Ge": "8 Au (2 at 2.61, 2 at 2.64 and 4 at 2.80 Å)"}, "shortest_distances_of_other_pairs_Å": {"Ge–Ge": 3.56}, "lowest_mixture_of_other_formulas": [{"formula": "Au", "share_of_atoms": 0.75}, {"formula": "Ge", "share_of_atoms": 0.25}], "energy_above_that_mixture_meV_per_atom": 66}, "notes_on_the_results": {"notes": ["The crystal's relaxation moved far from the starting structure.", "Another structure of this formula, one built by analogy in space group Pmmn too but with its atoms arranged differently, lies 62 meV per atom above the crystal.", "No lower state came from starting with parallel spins."]}, "run_times": {"relaxation_and_ground_state": ["The learned potential PET-MAD, first guess at the structure, which DFT may not use (8 atoms): 11 s on 4 vCPUs (AMD EPYC).", "r²SCAN single point, 5 runs (8 atoms): from 12 s (250 k-points, light settings) to 28 s (600 k-points) on 4 vCPUs (Intel Xeon), summing to 1.7 min.", "r²SCAN relaxation, 7 runs (8 atoms): from 15 s (600 k-points, 6 steps) to 47 s (640 k-points, 17 steps) on 16 vCPUs (Intel Xeon), summing to 2.5 min.", "r²SCAN single point with band energies (8 atoms, 280 k-points, bands at 270 k-points): 6 s on 16 vCPUs (AMD EPYC).", "r²SCAN single point with density of states (8 atoms, 128 k-points, 1,024-point k-mesh for the density of states): 58 s on 4 vCPUs (Intel Xeon).", "r²SCAN+SOC single point with density of states (8 atoms, 128 k-points, 1,024-point k-mesh for the density of states): 19 s on 16 vCPUs (AMD EPYC).", "Together these used 59 vCPU-minutes."]}}